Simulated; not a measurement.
{"formula": "MgCd2ZnTe4", "space_group": "I-4", "property": "Seebeck coefficient against doping and temperature", "of": {"carriers": "electrons"}, "method": {"name": "Boltzmann equation at a constant relaxation time, on r²SCAN's bands with spin–orbit coupling and without rVV10", "program": "The DFT code and BoltzTraP2 26.3.1"}, "notes": ["BoltzTraP2 interpolated the bands from 160 k-points that symmetry leaves distinct, and misses further points near the edges by about 1 meV.", "Each mass is that of one parabolic band with as many electrons and the same conductivity or Seebeck coefficient.", "The values without an axis are for grains of all orientations side by side.", "While one sign of carrier conducts, the coefficient depends on how the relaxation time changes with energy, and not on its length. The second set of values has scattering in proportion to the density of states, which in doped crystals missed measurements by more, nearly always falling short, and sometimes had the wrong sign.", "Doping only moves the Fermi level in the static crystal's bands, which is crude at 10²¹ per cm³. Phonon drag and polarons are left out, and whether the crystal can be so doped or so heated isn't calculated.", "The remaining notes are on the crystal's structure and ground state.", "The gap in r²SCAN+rVV10 is typically 20 to 30% too narrow, by our tests.", "With spin–orbit coupling a gap in r²SCAN+rVV10 is usually too narrow, so it needn't be nearer the real one than the gap without."], "caution": "Some of these results are doubtful; see the notes after them.", "values": {"net_doping_per_cm3": [1e+18, 1e+19, 1e+20, 1e+21], "seebeck_coefficient_microvolt_per_K": {"300 K": [-236, -84, -25, null], "600 K": [-327, -149, -58, null], "900 K": [-387, -202, -95, null]}, "seebeck_coefficient_with_scattering_by_density_of_states_microvolt_per_K": {"300 K": [-186, -48, 4, null], "600 K": [-270, -97, 5, null], "900 K": [-321, -136, -4, null]}, "seebeck_coefficient_by_axis_microvolt_per_K": {"a": {"300 K": [-237, -84, -25, null], "600 K": [-327, -150, -59, null], "900 K": [-388, -203, -98, null]}, "c": {"300 K": [-236, -84, -24, null], "600 K": [-326, -149, -55, null], "900 K": [-386, -201, -89, null]}}, "conductivity_over_relaxation_time_1e18_per_ohm_m_s": {"300 K": [0.2, 1.8, 12, null], "600 K": [0.18, 1.7, 12, null], "900 K": [0.17, 1.6, 11, null]}, "conductivity_over_relaxation_time_by_axis_1e18_per_ohm_m_s": {"a": {"300 K": [0.2, 1.9, 12, null], "600 K": [0.19, 1.7, 12, null], "900 K": [0.17, 1.6, 12, null]}, "c": {"300 K": [0.2, 1.8, 11, null], "600 K": [0.18, 1.7, 11, null], "900 K": [0.16, 1.5, 11, null]}}, "undoped_seebeck_coefficient_microvolt_per_K": {"900 K": -539}, "undoped_seebeck_coefficient_with_scattering_by_density_of_states_microvolt_per_K": {"900 K": -848}, "undoped_seebeck_coefficient_by_axis_microvolt_per_K": {"a": {"900 K": -545}, "c": {"900 K": -526}}, "undoped_conductivity_over_relaxation_time_1e18_per_ohm_m_s": {"900 K": 0.00034}, "undoped_conductivity_over_relaxation_time_by_axis_1e18_per_ohm_m_s": {"a": {"900 K": 0.00034}, "c": {"900 K": 0.00033}}, "undoped_carriers_of_each_sign_per_cm3": {"900 K": 1600000000000000.0}, "fermi_level_above_the_conduction_band_bottom_eV": {"300 K": [0.0, 0.12, 0.44, null], "600 K": [-0.06, 0.09, 0.43, null], "900 K": [-0.15, 0.05, 0.4, null]}, "conductivity_mass_in_electron_masses": {"300 K": [0.14, 0.15, 0.23, null], "600 K": [0.15, 0.16, 0.24, null], "900 K": [0.17, 0.18, 0.25, null]}, "seebeck_mass_in_electron_masses": {"300 K": [0.13, 0.14, 0.18, null], "600 K": [0.14, 0.14, 0.21, null], "900 K": [0.15, 0.15, 0.24, null]}, "highest_power_factor_over_relaxation_time_1e10_W_per_m_K2_s": {"300 K": 1.4, "600 K": 5.6, "900 K": 14}, "doping_at_that_power_factor_per_cm3": {"300 K": 4e+18, "600 K": 1e+20, "900 K": 2e+20}, "seebeck_coefficient_at_that_power_factor_microvolt_per_K": {"300 K": -133, "600 K": -60, "900 K": -93}, "with_a_coefficient_of_at_least_100_microvolt_per_K": {"highest_power_factor_over_relaxation_time_1e10_W_per_m_K2_s": {"600 K": 3.9, "900 K": 8.9}, "doping_at_that_power_factor_per_cm3": {"600 K": 1e+19, "900 K": 7e+19}, "seebeck_coefficient_at_that_power_factor_microvolt_per_K": {"600 K": -135, "900 K": -101}}, "gap_of_these_bands_eV": 1.53}, "structure": {"cell": {"a": 6.387, "c": 12.766}, "sites": [["Mg", "2a", 0, 0, 0], ["Cd", "2b", 0, 0, 0.5], ["Cd", "2c", 0, 0.5, 0.25], ["Zn", "2d", 0, 0.5, 0.75], ["Te", "8g", 0.2345, 0.2593, 0.8711]], "relaxed_in": "r²SCAN+rVV10", "starting_structure": "a calculated one from the Open Quantum Materials Database"}, "ground_state": {"method": "r²SCAN+rVV10", "program": "dft", "energy_above_hull_meV_per_atom": 8, "magnetic_order": "none"}, "notes_on_the_results": {"notes": ["The bands have a gap of 1.53 eV, against a gap of 1.79 eV without spin–orbit coupling.", "Within 0.3 eV of their bottom, the conduction bands have minima at Γ (one valley).", "The undoped values hang on the gap, and the coefficient above all on the assumption that electrons and holes have the same relaxation time. At 900 K they hold only for a perfect crystal, since a real one's defects can outnumber so few carriers. At 900 K the coefficient can be tens of μV/K off, since the sums count no state over 18 kT from the Fermi level. At 300 and 600 K the gap is too wide for the sums to give them.", "A null Seebeck coefficient at one doping is where the Fermi level would lie over 0.5 eV beyond the gap, which wasn't calculated.", "The highest power factor is sought among the dopings of 10¹⁷ to 10²¹ per cm³ that give the coefficient the carriers' own sign, and leave the Fermi level within 0.5 eV of the gap. At 600 and 900 K it is still rising at one of those limits. At 600 and 900 K its coefficient is under 100 μV/K in size, so the carriers' own conduction of heat would leave a poor thermoelectric."], "on_the_method": {"known_error": "In our only tests with gaps over 1 eV in r²SCAN, on three oxides and TiCoSb, whose gaps reach 2.2 eV, it fell short of all 14 measured coefficients, typically by a third."}}, "run_times": {"this_property": ["r²SCAN single point, 2 runs (8 atoms): 14 s (128 k-points) and 20 s (32 k-points) on 4 vCPUs.", "r²SCAN single point with band energies (8 atoms, 32 k-points, bands at 49 k-points): 5 s on 16 vCPUs (AMD EPYC).", "r²SCAN single point with band energies (8 atoms, 32 k-points, bands at 13 k-points): 12 s on 4 vCPUs (Intel Xeon 6975P-C).", "r²SCAN+SOC single point with band energies, 4 runs (8 atoms, 32 k-points): from 17 s (bands at 24 k-points) to 35 s (bands at 94 k-points) on 16 vCPUs (AMD EPYC), summing to 1.7 min.", "BoltzTraP2, band interpolation and Boltzmann transport (8 atoms, 14 bands, 160 irreducible k-points): 7 s on 4 vCPUs (AMD EPYC).", "BoltzTraP2, band interpolation and search for valleys (8 atoms, 14 bands, 160 irreducible k-points): 5 s on 4 vCPUs (AMD EPYC).", "Together these used 32 vCPU-minutes."]}}